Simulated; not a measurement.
{"formula": "Ti2Ni3Al", "space_group": "Cmmm", "property": "relaxed structure and formation energy", "method": {"name": "r²SCAN", "program": "dft", "known_error": "On alloys and other crystals with few anions or none in our tests, it missed measured formation enthalpies by 0.05 eV per atom and volumes by 1.5% on average. Its competing phases and elements may have used any of our builds. Put on one zero, their energies agreed within 0.13 meV per atom in nine of ten, but about one magnetic run in fifty ended in another state."}, "notes": ["A learned potential took the relaxation's first steps, and DFT finished it. No distortion of lower symmetry was looked for, except any that an order of spins or orbitals brings, so the crystal may be unstable against one.", "The hull is built from a list of measured and predicted phases of these elements, in the same method. Most of those were relaxed by a learned potential and then loosely by DFT, which in a few left the potential's cell as it was.", "In our tests the cohesive energies of 22 transition metals missed by 0.4 eV per atom on average, and a compound carries its elements' errors in proportion.", "The states at the Fermi level are averaged over about 0.1 eV.", "A label such as Ni1 counts that element's sites, in the structure's order.", "The formation energy is relative to ω-Ti (lower in r²SCAN than its usual form), ferromagnetic fcc Ni and fcc Al.", "Our list of phases has no other structure of this formula, so none was compared."], "values": {"formation_energy_eV_per_atom": -0.461, "energy_above_hull_meV_per_atom": 96, "cohesive_energy_eV_per_atom": 4.95, "band_gap_eV": 0.0, "states_at_fermi_level_per_eV_per_atom": 0.64, "unenhanced_sommerfeld_coefficient_mJ_per_K2_per_mol_of_atoms": 1.5, "density_g_per_cm3": 6.39, "volume_Å3_per_atom": 12.95, "magnetic_order": "none", "dimensions_of_bonding": 3, "is_polar": false, "nearest_neighbours_Å": {"Ti–Ni": 2.51, "Ni–Al": 2.56}, "neighbours": {"Ti": "8 Ni (2 at 2.51, 2 at 2.52 and 4 at 2.56 Å), 2 Al at 2.90 Å and 4 Ti (2 at 2.99 and 2 at 3.02 Å)", "Ni1": "4 Ti at 2.52 Å, 4 Al at 2.56 Å and 6 Ni (2 at 2.99 and 4 at 3.03 Å)", "Ni2": "6 Ti (2 at 2.51 and 4 at 2.56 Å), 2 Al at 2.67 Å and 6 Ni (2 at 2.77, 2 at 2.99 and 2 at 3.03 Å)", "Al": "8 Ni (4 at 2.56 and 4 at 2.67 Å), 4 Ti at 2.90 Å and 2 Al at 2.99 Å"}, "lowest_mixture_of_other_formulas": [{"formula": "Ni2TiAl", "space_group": "Fm-3m", "share_of_atoms": 0.667, "formation_energy_eV_per_atom": -0.636, "structure_is_from": "the Materials Project"}, {"formula": "TiNi", "space_group": "Cmcm", "share_of_atoms": 0.333, "formation_energy_eV_per_atom": -0.4, "structure_is_from": "the Materials Project"}], "energy_above_that_mixture_meV_per_atom": 96}, "structure": {"cell": {"a": 4.15, "b": 12.528, "c": 2.988}, "sites": [["Ti", "4i", 0, 0.3378, 0], ["Ni", "2c", 0.5, 0, 0.5], ["Ni", "4j", 0, 0.1768, 0.5], ["Al", "2a", 0, 0, 0]], "relaxed_in": "r²SCAN", "before_relaxation": {"source": "a calculated one from the Alexandria database", "space_group": "Cmmm", "cell": {"a": 4.205, "b": 12.7, "c": 2.973}, "sites": [["Ti", "4i", 0, 0.3375, 0], ["Ni", "2c", 0.5, 0, 0.5], ["Ni", "4j", 0, 0.1746, 0.5], ["Al", "2a", 0, 0, 0]]}}, "notes_on_the_results": {"notes": ["No lower state came from starting with parallel or opposed spins."]}, "run_times": {"relaxation_and_ground_state": ["The learned potential PET-OMat, first guess at the structure, which DFT may not use (6 atoms): 10 s on 4 vCPUs (AMD EPYC).", "r²SCAN single point, 9 runs (6 atoms): from 10 s to 39 s (both of those: 560 k-points, spin-polarised, light settings) on 4 vCPUs, summing to 3.2 min.", "r²SCAN single point, 4 runs (12 atoms, spin-polarised, light settings): from 18 s (280 k-points) to 25 s (320 k-points) on 16 vCPUs (Intel Xeon), summing to 80 s.", "r²SCAN relaxation (6 atoms, 480 k-points, 6 steps): 25 s on 4 vCPUs (Intel Xeon).", "r²SCAN relaxation (6 atoms, 1,056 k-points, 4 steps): 15 s on 16 vCPUs (Intel Xeon).", "r²SCAN single point with band energies (6 atoms, 560 k-points, bands at 432 k-points): 9 s on 16 vCPUs (Intel Xeon).", "Together these used 43 vCPU-minutes."]}}